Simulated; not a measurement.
{"subject": "A step of wet etching: the Si–Si bond of Si(SiH₃)₂F–SiH₃, attacked in water by peracetic acid with HF, as an oxidant, with 3 further water molecules", "context": "The cluster is a free molecule that stands for one site of silicon, with no lattice to hold it. The etchant is met in mixtures of HF, H₂O₂ and acetic acid. Clusters and etchants are crossed systematically, so this needn't be a workable etch, and one step's rate isn't a film's etch rate.", "cluster_smiles": "F[Si:1]([SiH3])([SiH3])[SiH3:2]", "etchant_smiles": "[OH:3][O:4]C(C)=O.F", "numbered_atoms": "1 is the centre, 2 leaves it, and 3 or an atom like it attacks, and parts from 4. Protons on N, O, S and halogens are free to move, so the names are of the starting forms.", "total_charge": 0, "method": {"search": "A learned potential (OrbMol-v2), with a correction for the solvent that we fitted to DFT, searched at random for the complexes, intermediates and saddles, with protons passing directly or by way of the other molecules. It kept only paths on which the named etchant breaks the named bond, though a water may bind the centre too, and which leave the cluster's other bonds whole. So an attack by another of the molecules, on another bond or on a capping group may be faster. Most of that search ran on a quicker network that we taught to copy the potential, which then refined the lowest. All structures are closed shells, so no path by way of radicals, or of the solid's own electrons and holes, was searched.", "structures_and_vibrations": "B3LYP-D4 in PySCF, in a C-PCM continuum of water with SMD's radii (but at least 2 Å for metals), then converged the lowest candidates, followed each saddle downhill to both its ends by relaxations in short steps, and gave the vibrations, by differences of its forces. Its basis is def2-SVP on H to F, and def2-TZVP on heavier atoms without the main groups' f functions, with diffuse functions on N, chalcogens and halogens. Every structure, vibration and energy here is from DFT or beyond. ", "energies": "Final energies are single points by PySCF, in the def2-TZVPD basis with density fitting, in SMD's continuum of water at 25 °C, with SMD18's radii for Br and I and at least 2 Å for each metal. Elements past Kr have def2's scalar-relativistic core potentials, and there is no other relativity, no spin–orbit coupling and no counterpoise correction. The second continuum is C-PCM, with 1.2 times the van der Waals radii (1.32 Å for H, and at least 2.4 Å for metals) and no surface tensions. The values in a vacuum are on the same structures. There most ions with two or more negative charges don't bind their last electrons, which only the basis holds in. CCSD(T) is a composite estimate of its basis limit in a vacuum, with ωB97M-V's solvation energy added: Hartree–Fock in quadruple zeta, MP2's correlation extrapolated from triple and quadruple zeta (both by PySCF), and Psi4's DLPNO-CCSD(T) less its local MP2 in triple zeta, with its normal cut-offs, but for a tight one on pairs and looser ones on triples. The bases are jun-cc-pV(n+d)Z for H, B to F and Al to Cl, cc-pwCVnZ for the d block, and aug-cc-pwCVnZ less its highest diffuse shell for the heavier p block, with core potentials from Cu on. The d block's outer cores and the heavier p block's d shells are correlated, and other cores are frozen. On 14 small reactions of ours, the local approximation was 0.014 eV (0.6% of their mean size) from canonical CCSD(T) on average, and at most 0.04 eV (3%), and bound every complex a little too weakly.", "charges_and_bond_orders": "Charges, Wiberg's bond orders (both in intrinsic atomic orbitals) and frontier levels are ωB97M-V's in SMD. Atoms are numbered by their lines in that point's own structure, and angles are in degrees.", "free_energies": "A free energy adds to each method's energy the zero-point and thermal terms of a rigid rotor and harmonic oscillator, with Grimme's free-rotor entropy for soft modes, at 1 mol/L. Each state is the lowest arrangement that was found for it, with no symmetry number or entropy of conformers, so values are for one bond. Changes of conformer and of hydrogen bonds, the moves of protons away from an intermediate's centre or within the reactants' and products' complexes, and a metal's uptake of water are all taken to be fast.", "barriers_and_rates": "The barrier is the largest rise in free energy along the path, from the separate reactants, their complex, or any intermediate that is reached before that rise's top. B3LYP-D4, with estimated thermal terms, judges which minima off the path are so reached. But where such a minimum seemed deep enough to raise the barrier, and its way in lay within about 30 kJ/mol of that top, ωB97M-V at 25 °C settles it for all methods. Every method's barrier is along the path that is lowest by ωB97M-V, which needn't be its own lowest. Rates are Eyring's, with no tunnelling or recrossing. The continuum is that of pure water at 25 °C at every temperature, which is a rough stand-in for a hot or concentrated bath, and its own entropy is counted in the energy. Bringing molecules together costs a gas's entropy here, so a barrier from the separate reactants probably grows too fast with temperature, by roughly 15 kJ/mol in 100 K, and these rates give no reliable activation energy."}, "known_errors": "These calculations missed their check against measurements, in every method. On 31 measured rates of molecules in water, ωB97M-V's barriers are 13 kJ/mol (17%) off on average, which is over a hundredfold in rate. It orders 49 of 53 clearly different pairs of molecules' rates rightly, but its differences are about as far off as the measured ones are large. Against 19 etch rates of Si, Ge and their compounds, each taken as one site's barrier, it's 27 kJ/mol (30%) off, and orders only 16 of 21 clear pairs rightly, so it doesn't predict selectivities. Its 22 activation energies are 30 kJ/mol (51%) too low on average. No molecule tested an oxidation, fluoride's attack on Si, or any bond of Si or Ge but Si–O, and nothing tested HfO₂, ZrO₂, a low-k film or any III–V compound but AlN. For Si–Si and Si–H bonds, ωB97M-V's barriers are 4 kJ/mol (5%) off on average against five etch rates of silicon, in baths with no oxidant. In our oxidations by peroxides, ωB97M-V is on average 14 kJ/mol (about 12% of the barrier) above CCSD(T) at 100 highest saddles whose O–O is over 1.7 Å, by up to 49, but on average level with it at 292 shorter ones. So a barrier with a long O–O is probably too high, and its choice between two mechanisms with unlike O–O lengths is unreliable. The products' complex is the lowest oxidised form that was found, which may lie further steps beyond the last saddle. In our own tests, three new searches in place of the one, with an earlier and less thorough way of following them up, moved 102 barriers by 4 kJ/mol (6%) on average, 13 of them by over 10, and by at most 26. Converging and vibrating the structures again in a triple-zeta basis on every atom moved 21 smaller cases' barriers by 1.2 kJ/mol (1.4%) on average, and by at most 4. The forces leave out the grid's response. Adding it, on a finer grid, moved 34 structures' free energies by 0.3 kJ/mol on average (0.4% of a typical barrier), and by at most 3.", "separate_reactants": {"about": "The zero of every level is the cluster alone at 1 mol/L, and the etchant together with its waters at 1 mol/L, each in the continuum. That leaves out the coming together of C₂H₄O₃ and HF from a dilute bath, whose free energy is +7 kJ/mol by ωB97M-V at 1 mol/L, from three waters round each.", "cluster": {"centre": "Si2", "centre's_charge": 0.55, "centre's_neighbours": [{"atoms": "Si2–Si5", "group": "SiH₃, which leaves", "length_ang": 2.353, "bond_order": 0.97, "charge": 0.38}, {"atoms": "Si2–F1", "group": "F", "length_ang": 1.655, "bond_order": 0.59, "charge": -0.59, "hydrogen_bonds_accepted": 0, "angle_from_the_leaving_atom": 108}, {"atoms": "Si2–Si3", "group": "SiH₃", "length_ang": 2.353, "bond_order": 0.97, "charge": 0.38, "angle_from_the_leaving_atom": 111}, {"atoms": "Si2–Si4", "group": "SiH₃", "length_ang": 2.353, "bond_order": 0.97, "charge": 0.38, "angle_from_the_leaving_atom": 111}], "highest_filled_eV": -9.659, "lowest_empty_eV": 0.557}, "etchant_with_its_waters": {"molecules": "C₂H₄O₃ + HF + 3 H₂O", "highest_filled_eV": -11.069}}, "mechanism": "oxidation in several steps", "lowest_path_found": [{"point": "the reactants' complex", "molecules": "Si₄H₉F + C₂H₄O₃ + HF + 3 H₂O", "free_energy_at_25_C_kJ_per_mol": {"ωB97M-V": 19.6, "PBE0-D3(BJ)": 23.1, "r²SCAN-D4": 23.0, "LC-ωPBE-D3(BJ)": 18.8, "ωB97M-V in C-PCM": 24.7}, "energy_without_thermal_terms_by_ωB97M-V_kJ_per_mol": -33.9, "centre": "Si2", "centre's_charge": 0.54, "centre's_neighbours": [{"atoms": "Si2–Si5", "group": "SiH₃, which leaves", "length_ang": 2.355, "bond_order": 0.97, "charge": 0.38}, {"atoms": "Si2–F1", "group": "F", "length_ang": 1.669, "bond_order": 0.56, "charge": -0.61, "hydrogen_bonds_accepted": 0, "angle_from_the_leaving_atom": 103}, {"atoms": "Si2–Si3", "group": "SiH₃", "length_ang": 2.356, "bond_order": 0.97, "charge": 0.39, "angle_from_the_leaving_atom": 113}, {"atoms": "Si2–Si4", "group": "SiH₃", "length_ang": 2.355, "bond_order": 0.97, "charge": 0.39, "angle_from_the_leaving_atom": 113}]}, {"point": "saddle 1", "what": "Between the two ends of its descents, Si2–O6 forms and H24 moves from O6 to O12.", "unstable_mode_per_cm": "274i", "that_mode_mostly_changes": ["O6–H24", "O12–H24"], "free_energy_at_25_C_kJ_per_mol": {"ωB97M-V": 37.3, "PBE0-D3(BJ)": 40.9, "r²SCAN-D4": 34.2, "LC-ωPBE-D3(BJ)": 36.8, "ωB97M-V in C-PCM": 43.7}, "energy_without_thermal_terms_by_ωB97M-V_kJ_per_mol": -12.4, "note": "By ωB97M-V, with the thermal terms, it lies under a neighbouring minimum, and so is no barrier from that side.", "centre": "Si2", "centre's_charge": 0.54, "centre's_neighbours": [{"atoms": "Si2–Si5", "group": "SiH₃, which leaves", "length_ang": 2.354, "bond_order": 0.95, "charge": 0.38}, {"atoms": "Si2–F1", "group": "F", "length_ang": 1.729, "bond_order": 0.47, "charge": -0.65, "hydrogen_bonds_accepted": 0, "angle_from_the_leaving_atom": 96}, {"atoms": "Si2–Si3", "group": "SiH₃", "length_ang": 2.352, "bond_order": 0.96, "charge": 0.38, "angle_from_the_leaving_atom": 121}, {"atoms": "Si2–Si4", "group": "SiH₃", "length_ang": 2.353, "bond_order": 0.96, "charge": 0.38, "angle_from_the_leaving_atom": 118}, {"atoms": "Si2–O6", "group": "O(O)", "length_ang": 2.222, "bond_order": 0.24, "charge": -0.46, "hydrogen_bonds_accepted": 1, "angle_from_the_leaving_atom": 82}], "other_changing_bonds": [{"atoms": "O6–H24", "length_ang": 1.282, "bond_order": 0.35}, {"atoms": "O12–H24", "length_ang": 1.145, "bond_order": 0.48}], "other_imaginary_modes_counted_as_real_per_cm": ["16i"]}, {"point": "intermediate 1", "what": "an adduct", "molecules": "Si₄C₂H₁₂O₃F⁻ + HF + H₃O⁺ + 2 H₂O", "free_energy_at_25_C_kJ_per_mol": {"ωB97M-V": 42.7, "PBE0-D3(BJ)": 44.0, "r²SCAN-D4": 39.0, "LC-ωPBE-D3(BJ)": 41.2, "ωB97M-V in C-PCM": 57.0}, "energy_without_thermal_terms_by_ωB97M-V_kJ_per_mol": -17.1, "centre": "Si2", "centre's_charge": 0.57, "centre's_neighbours": [{"atoms": "Si2–Si5", "group": "SiH₃, which leaves", "length_ang": 2.357, "bond_order": 0.94, "charge": 0.36}, {"atoms": "Si2–F1", "group": "F", "length_ang": 1.767, "bond_order": 0.42, "charge": -0.67, "hydrogen_bonds_accepted": 0, "angle_from_the_leaving_atom": 91}, {"atoms": "Si2–Si3", "group": "SiH₃", "length_ang": 2.353, "bond_order": 0.96, "charge": 0.36, "angle_from_the_leaving_atom": 120}, {"atoms": "Si2–Si4", "group": "SiH₃", "length_ang": 2.352, "bond_order": 0.95, "charge": 0.37, "angle_from_the_leaving_atom": 120}, {"atoms": "Si2–O6", "group": "O(O)", "length_ang": 2.02, "bond_order": 0.34, "charge": -0.49, "hydrogen_bonds_accepted": 1, "angle_from_the_leaving_atom": 85}]}, {"point": "saddle 2", "what": "Between the two ends of its descents, Si5–O6 forms, Si2–Si5 breaks, O6–O7 breaks, H30 moves from O12 to F11, H31 moves from O13 to O10 and H32 moves from F11 to O13.", "unstable_mode_per_cm": "497i", "that_mode_mostly_changes": ["O6–O7", "Si5–O6"], "free_energy_at_25_C_kJ_per_mol": {"ωB97M-V": 83.7, "PBE0-D3(BJ)": 70.0, "r²SCAN-D4": 38.9, "LC-ωPBE-D3(BJ)": 99.7, "ωB97M-V in C-PCM": 99.7}, "energy_without_thermal_terms_by_ωB97M-V_kJ_per_mol": 29.3, "centre": "Si2", "centre's_charge": 0.7, "centre's_neighbours": [{"atoms": "Si2–Si5", "group": "SiH₃, which leaves", "length_ang": 2.443, "bond_order": 0.72, "charge": 0.4}, {"atoms": "Si2–F1", "group": "F", "length_ang": 1.755, "bond_order": 0.42, "charge": -0.65, "hydrogen_bonds_accepted": 0, "angle_from_the_leaving_atom": 85}, {"atoms": "Si2–Si3", "group": "SiH₃", "length_ang": 2.352, "bond_order": 0.94, "charge": 0.35, "angle_from_the_leaving_atom": 122}, {"atoms": "Si2–Si4", "group": "SiH₃", "length_ang": 2.353, "bond_order": 0.94, "charge": 0.36, "angle_from_the_leaving_atom": 118}, {"atoms": "Si2–O6", "group": "O(O)", "length_ang": 1.799, "bond_order": 0.53, "charge": -0.53, "hydrogen_bonds_accepted": 1, "angle_from_the_leaving_atom": 73}], "other_changing_bonds": [{"atoms": "Si5–O6", "length_ang": 2.573, "bond_order": 0.17}, {"atoms": "O6–O7", "length_ang": 1.673, "bond_order": 0.69}, {"atoms": "F11–H30", "length_ang": 1.55, "bond_order": 0.14}, {"atoms": "F11–H32", "length_ang": 1.082, "bond_order": 0.47}, {"atoms": "O13–H32", "length_ang": 1.282, "bond_order": 0.35}]}, {"point": "the products' complex", "molecules": "Si₄H₉OF + C₂H₄O₂ + HF + 3 H₂O", "free_energy_at_25_C_kJ_per_mol": {"ωB97M-V": -503.6, "PBE0-D3(BJ)": -475.6, "r²SCAN-D4": -481.9, "LC-ωPBE-D3(BJ)": -497.2, "ωB97M-V in C-PCM": -498.8}, "energy_without_thermal_terms_by_ωB97M-V_kJ_per_mol": -567.1, "centre": "Si2", "centre's_charge": 1.09, "centre's_neighbours": [{"atoms": "Si2–Si5", "group": "SiH₃(O), which leaves", "length_ang": 3.105, "bond_order": 0, "charge": 1.01}, {"atoms": "Si2–F1", "group": "F", "length_ang": 1.647, "bond_order": 0.59, "charge": -0.6, "hydrogen_bonds_accepted": 0}, {"atoms": "Si2–Si3", "group": "SiH₃", "length_ang": 2.355, "bond_order": 0.94, "charge": 0.36}, {"atoms": "Si2–Si4", "group": "SiH₃", "length_ang": 2.361, "bond_order": 0.93, "charge": 0.33}, {"atoms": "Si2–O6", "group": "O(Si)", "length_ang": 1.652, "bond_order": 0.73, "charge": -0.99, "hydrogen_bonds_accepted": 1}]}], "barrier": {"at_25_C_kJ_per_mol": {"ωB97M-V": 83.7, "PBE0-D3(BJ)": 70.0, "r²SCAN-D4": 39.0, "LC-ωPBE-D3(BJ)": 99.7, "ωB97M-V in C-PCM": 99.7}, "range_over_the_methods_kJ_per_mol": 60.7, "that_range_as_percent_of_ωB97M-V's_barrier": 72, "by_ωB97M-V_it_runs": "from the separate reactants to saddle 2", "its_parts_by_ωB97M-V_kJ_per_mol": {"energy_in_a_vacuum": 60.0, "the_continuum": -30.7, "zero_point_energy": -1.1, "thermal_enthalpy": 0.2, "minus_T_times_entropy": 55.3}, "the_same_rise_by_the_structures'_B3LYP-D4_kJ_per_mol": 66.0}, "rates": [{"celsius": 25, "barrier_by_ωB97M-V_kJ_per_mol": 83.7, "log10_of_the_rate_per_second_with_1_mol_per_L_of_etchant_with_its_parts_together": {"ωB97M-V": -1.9, "PBE0-D3(BJ)": 0.5, "r²SCAN-D4": 6.0, "LC-ωPBE-D3(BJ)": -4.7, "ωB97M-V in C-PCM": -4.7}}, {"celsius": 80, "barrier_by_ωB97M-V_kJ_per_mol": 94.4, "log10_of_the_rate_per_second_with_1_mol_per_L_of_etchant_with_its_parts_together": {"ωB97M-V": -1.1, "PBE0-D3(BJ)": 0.9, "r²SCAN-D4": 5.5, "LC-ωPBE-D3(BJ)": -3.5, "ωB97M-V in C-PCM": -3.5}}], "net_reaction": {"about": "That bond's reaction with the neutral reagent, between separate molecules in the continuum with no explicit water, each at 1 mol/L but for water, which is pure. The path's own products may differ from these, as by taking up water. Against eight measured equilibria, ωB97M-V's net reactions are 28 kJ/mol (109%) too favourable for the four in which HF replaces a borate's OH, and 6 (47%) off on average for the rest.", "smiles": "CC(=O)OO + F[Si]([SiH3])([SiH3])[SiH3] >> CC(=O)O + F[Si]([SiH3])([SiH3])O[SiH3]", "free_energy_at_25_C_kJ_per_mol": {"ωB97M-V": -521.2, "PBE0-D3(BJ)": -491.4, "r²SCAN-D4": -498.6, "LC-ωPBE-D3(BJ)": -510.9, "CCSD(T)": -527.3, "ωB97M-V in C-PCM": -521.4}, "energy_without_thermal_terms_by_ωB97M-V_kJ_per_mol": -528.0}, "starts_in_the_search": 6730, "series": ["Si–SiH₃, with F or SiH₃ on the centre, in which what changes is the number of SiH₃ groups on the centre", "MF with three M′H₃ groups, one of which leaves, in which what changes is the elements M and M′", "Si(SiH₃)₂F–SiH₃ with each etchant"], "structures_ang": {"the separate cluster": ["F -0.665 1.652 -1.387", "Si -0.177 0.442 -0.370", "Si -0.262 -1.583 -1.567", "Si 2.020 0.928 0.317", "Si -1.659 0.408 1.457", "H 0.639 -1.534 -2.748", "H 0.185 -2.668 -0.656", "H -1.647 -1.870 -2.024", "H 2.937 0.975 -0.852", "H 2.462 -0.149 1.241", "H 2.073 2.232 1.028", "H -1.228 -0.676 2.378", "H -1.630 1.705 2.182", "H -3.047 0.138 1.001"], "the reactants' complex": ["F 3.703 1.967 0.368", "Si 2.357 1.000 0.179", "Si 1.027 1.462 2.067", "Si 3.212 -1.189 0.026", "Si 1.421 1.781 -1.836", "O 0.046 -0.656 -0.021", "O -0.073 -1.746 0.895", "C -1.223 -1.712 1.604", "C -1.231 -2.794 2.638", "O -2.099 -0.891 1.424", "F -2.589 -0.359 -2.821", "O -0.408 -1.828 -2.268", "O -2.920 0.669 -0.703", "O -2.012 3.211 -0.570", "H 1.765 2.400 2.956", "H -0.248 2.111 1.668", "H 0.716 0.234 2.841", "H 2.914 -1.983 1.245", "H 4.690 -1.112 -0.129", "H 2.654 -1.894 -1.156", "H 2.333 1.473 -2.971", "H 0.099 1.167 -2.105", "H 1.257 3.258 -1.758", "H -1.186 -1.329 -2.609", "H -0.474 -3.561 2.436", "H -1.016 -2.324 3.612", "H -2.235 -3.237 2.682", "H -2.538 1.586 -0.660", "H 0.307 -1.662 -2.903", "H -0.106 -1.120 -0.919", "H -2.491 0.145 0.012", "H -2.724 0.108 -1.882", "H -1.283 3.290 0.066", "H -1.643 3.537 -1.406"], "saddle 1": ["F 2.977 2.296 -0.510", "Si 1.611 1.295 -0.164", "Si 2.904 -0.602 0.346", "Si 0.814 2.617 1.612", "Si 0.595 1.560 -2.271", "O -0.194 0.053 0.206", "O -0.183 -0.359 1.581", "C -1.390 -0.309 2.168", "C -1.291 -0.648 3.623", "O -2.414 -0.003 1.584", "F -2.776 -1.452 -2.233", "O -0.482 -2.014 -1.032", "O -3.088 0.560 -0.975", "O 1.551 -2.103 -2.685", "H 3.969 -0.768 -0.682", "H 3.594 -0.393 1.651", "H 2.143 -1.873 0.433", "H -0.658 2.547 1.794", "H 1.174 4.040 1.358", "H 1.451 2.231 2.901", "H 1.645 1.554 -3.326", "H -0.410 0.524 -2.612", "H -0.082 2.886 -2.326", "H -0.338 -1.043 -0.443", "H -2.155 -1.265 3.907", "H -0.351 -1.161 3.860", "H -1.338 0.297 4.188", "H -2.742 0.390 -0.060", "H 0.279 -2.087 -1.691", "H -1.318 -1.907 -1.553", "H -4.027 0.780 -0.865", "H -2.947 -0.574 -1.698", "H 2.178 -2.814 -2.476", "H 1.301 -2.254 -3.611"], "intermediate 1": ["F 2.685 2.442 0.365", "Si 1.312 1.331 0.320", "Si 2.654 -0.399 1.181", "Si 0.061 2.687 1.779", "Si 1.095 1.619 -2.009", "O -0.265 0.080 0.144", "O -0.612 -0.400 1.459", "C -1.931 -0.513 1.659", "C -2.226 -0.925 3.069", "O -2.772 -0.290 0.805", "F -1.953 -1.633 -2.960", "O -0.084 -2.029 -1.216", "O -2.897 0.231 -1.827", "O 2.277 -2.203 -2.225", "H 3.918 -0.489 0.396", "H 3.049 -0.102 2.588", "H 2.024 -1.746 1.167", "H -1.401 2.414 1.765", "H 0.250 4.121 1.422", "H 0.529 2.533 3.186", "H 2.262 0.996 -2.701", "H -0.135 1.041 -2.614", "H 1.120 3.073 -2.329", "H -0.151 -1.153 -0.645", "H -2.999 -1.706 3.057", "H -1.327 -1.278 3.589", "H -2.629 -0.046 3.596", "H -2.403 1.032 -2.069", "H 0.854 -2.080 -1.624", "H -0.757 -1.951 -1.952", "H -2.737 0.096 -0.854", "H -2.384 -0.791 -2.476", "H 2.675 -1.343 -2.439", "H 2.899 -2.619 -1.606"], "saddle 2": ["F 2.735 2.297 0.357", "Si 1.383 1.197 0.567", "Si 2.772 -0.510 1.397", "Si 0.296 2.662 2.052", "Si 1.021 1.520 -1.827", "O -0.045 0.204 0.109", "O -0.766 -0.575 1.403", "C -2.047 -0.325 1.492", "C -2.646 -0.866 2.767", "O -2.709 0.300 0.663", "F -1.945 -1.904 -2.674", "O 0.081 -2.067 -1.131", "O -2.828 0.179 -1.987", "O 2.303 -2.133 -2.392", "H 3.647 -1.015 0.298", "H 3.674 0.001 2.467", "H 2.032 -1.680 1.940", "H 1.232 3.124 3.115", "H -0.899 2.083 2.721", "H -0.157 3.877 1.314", "H 2.351 1.322 -2.466", "H 0.032 0.720 -2.588", "H 0.640 2.954 -1.947", "H 0.047 -1.171 -0.646", "H -3.634 -1.293 2.546", "H -1.999 -1.612 3.244", "H -2.778 -0.015 3.454", "H -2.331 0.898 -2.410", "H 0.965 -2.097 -1.660", "H -0.691 -2.072 -1.780", "H -2.681 0.276 -1.005", "H -2.351 -0.947 -2.375", "H 2.291 -1.573 -3.186", "H 3.005 -1.759 -1.832"], "the products' complex": ["F 3.314 1.858 0.924", "Si 1.843 1.120 0.845", "Si 2.169 -0.983 1.853", "Si 0.413 2.666 1.912", "Si 0.512 1.659 -1.907", "O 1.553 1.018 -0.778", "O -0.671 -0.455 0.584", "C -1.749 -0.416 1.181", "C -1.868 -0.382 2.676", "O -2.908 -0.415 0.558", "F -1.437 -2.197 -3.173", "O 0.066 -2.272 -1.342", "O -3.033 -0.344 -2.033", "O 2.567 -1.424 -1.943", "H 1.866 -2.104 0.935", "H 3.591 -1.093 2.282", "H 1.318 -1.082 3.064", "H 0.660 2.593 3.376", "H -1.022 2.407 1.651", "H 0.751 4.034 1.437", "H -0.564 2.401 -1.211", "H 1.279 2.580 -2.777", "H -0.047 0.555 -2.711", "H -0.227 -1.594 -0.686", "H -2.284 -1.346 3.011", "H -0.888 -0.233 3.142", "H -2.569 0.407 2.983", "H -2.798 0.525 -2.392", "H 0.987 -2.006 -1.609", "H -0.740 -2.236 -2.369", "H -2.832 -0.407 -0.457", "H -2.469 -0.989 -2.520", "H 2.768 -1.333 -2.887", "H 2.448 -0.510 -1.619"]}, "run_times": ["search by a learned potential (OrbMol-v2) plus a model of solvation (34 atoms): 946 s on 32 vCPUs (AMD EPYC).", "convergence of saddles, with the descents to their ends, by B3LYP-D4 in C-PCM water, in PySCF, 2 runs (34 atoms): 2,197 to 2,625 s each on 16 vCPUs (AMD EPYC, Intel Xeon).", "relaxation of the lowest candidates by B3LYP-D4 in C-PCM water, in PySCF, 3 runs (34 atoms): 788 to 1,850 s each on 16 vCPUs (AMD EPYC, Intel Xeon).", "vibrations by B3LYP-D4 in C-PCM water, in PySCF, 5 runs (34 atoms): 1,107 to 1,409 s each on 32 vCPUs (AMD EPYC, Intel Xeon).", "search by a learned potential (OrbMol-v2) plus a model of solvation, 3 runs (14 to 20 atoms): 19 to 1,059 s each on 16 vCPUs (AMD EPYC).", "relaxation of the lowest candidates by B3LYP-D4 in C-PCM water, in PySCF, 5 runs (8 to 20 atoms): 28 to 468 s each on 4 vCPUs (AMD EPYC).", "vibrations by B3LYP-D4 in C-PCM water, in PySCF, 3 runs (14 to 20 atoms): 118 to 291 s each on 16 vCPUs (AMD EPYC).", "search by a learned potential (OrbMol-v2) plus a model of solvation, 2 runs (8 to 9 atoms): 22 to 279 s each on 4 vCPUs (AMD EPYC).", "vibrations by B3LYP-D4 in C-PCM water, in PySCF, 2 runs (8 to 9 atoms): 50 to 58 s each on 4 vCPUs (AMD EPYC).", "def2-TZVPD single points in PySCF, in four functionals in SMD water, and in ωB97M-V also in C-PCM and a vacuum, 5 runs (34 atoms): 1,324 to 2,234 s each on 8 vCPUs (AMD EPYC, Intel Xeon).", "def2-TZVPD single points in PySCF, in four functionals in SMD water, and in ωB97M-V also in C-PCM and a vacuum, 5 runs (8 to 20 atoms): 44 to 372 s each on 4 vCPUs (AMD EPYC)."]}